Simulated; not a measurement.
{"formula": "FrRb4F5", "space_group": "C2/m", "property": "relaxed structure and formation energy", "method": {"name": "r²SCAN", "program": "dft", "known_error": "On oxides and halides in our tests, it missed measured formation enthalpies by 0.07 eV per atom and volumes by 1% on average."}, "notes": ["A learned potential took the relaxation's first steps, and DFT finished it. No distortion of lower symmetry was looked for, except any that an order of spins or orbitals brings, so the crystal may be unstable against one.", "The values with spin–orbit coupling rest on a further run, with no atom moved. All the others leave it out.", "The hull is built from a list of measured and predicted phases of these elements, in the same method. Most of those were relaxed by a learned potential and then loosely by DFT, which in a few left the potential's cell as it was.", "A label such as Rb1 counts that element's sites, in the structure's order.", "The formation energy is relative to bcc Fr (a calculated form, as the solid has never been made), bcc Rb and F₂ molecules.", "Our list of phases has no other structure of this formula, so none was compared.", "Nearly all the compounds of Fr from which the hull is built are copies of like elements' compounds, so a missing competing phase is likelier than usual.", "Francium has no stable isotope, so this crystal is radioactive.", "The gap of a halide in r²SCAN is typically 25 to 35% too narrow, by our tests.", "With spin–orbit coupling a gap in r²SCAN is usually too narrow, so it needn't be nearer the real one than the gap without."], "values": {"formation_energy_eV_per_atom": -2.839, "energy_above_hull_meV_per_atom": 10, "band_gap_eV": 5.98, "gap_is_direct": false, "least_direct_gap_eV": 6.09, "density_g_per_cm3": 4.62, "volume_Å3_per_atom": 23.73, "magnetic_order": "none", "formation_energy_with_spin_orbit_eV_per_atom": -2.84, "band_gap_with_spin_orbit_eV": 5.83, "least_direct_gap_with_spin_orbit_eV": 5.97, "dimensions_of_bonding": 3, "is_polar": false, "nearest_neighbours_Å": {"Rb–F": 2.76, "Fr–F": 2.98}, "neighbours": {"Fr": "6 F (2 at 2.98 and 4 at 3.01 Å) [FrF₆ octahedron, angles 85 to 95°]", "Rb1": "6 F at 2.78 to 2.92 Å [RbF₆ octahedron, angles 86 to 95°]", "Rb2": "6 F at 2.76 to 2.89 Å [RbF₆ octahedron, angles 87 to 94°]", "F1": "6 Rb at 2.84 Å", "F2": "5 Rb (1 at 2.76 and 4 at 2.87 Å) and 1 Fr at 2.98 Å", "F3": "4 Rb (2 at 2.78, 1 at 2.89 and 1 at 2.92 Å) and 2 Fr at 3.01 Å"}, "shortest_distances_of_other_pairs_Å": {"Rb–Rb": 3.98}, "lowest_mixture_of_other_formulas": [{"formula": "RbF", "space_group": "Fm-3m", "share_of_atoms": 0.8, "formation_energy_eV_per_atom": -2.87, "structure_is_from": "the Materials Project"}, {"formula": "FrF", "space_group": "Fm-3m", "share_of_atoms": 0.2, "formation_energy_eV_per_atom": -2.761, "structure_is_by_analogy": true}], "energy_above_that_mixture_meV_per_atom": 10}, "structure": {"cell": {"a": 13.472, "b": 4.064, "c": 9.953, "beta": 119.44}, "sites": [["Fr", "2a", 0, 0, 0], ["Rb", "4i", 0.2006, 0, 0.7938], ["Rb", "4i", 0.4014, 0, 0.5969], ["F", "2c", 0, 0, 0.5], ["F", "4i", 0.2048, 0, 0.3133], ["F", "4i", 0.3904, 0, 0.1096]], "relaxed_in": "r²SCAN", "before_relaxation": {"source": "a guess, made by putting other elements into another crystal's structure, with its cell estimated from like compounds, by learned potentials and a fit to DFT's volumes", "space_group": "C2/m", "cell": {"a": 13.475, "b": 4.065, "c": 9.964, "beta": 119.47}, "sites": [["Fr", "2a", 0, 0, 0], ["Rb", "4i", 0.2015, 0, 0.7951], ["Rb", "4i", 0.4014, 0, 0.597], ["F", "2c", 0, 0, 0.5], ["F", "4i", 0.2021, 0, 0.3104], ["F", "4i", 0.3931, 0, 0.1095]]}}, "notes_on_the_results": {"notes": ["The relaxed crystal is itself among the listed phases, one built by analogy with a form of CsRb₄F₅.", "No moments survive from a start with parallel spins.", "The band gap is indirect, from the zone-boundary point k = (0.5, 0.5, 0) to Γ. The least direct gap lies at Γ. Here k is in the reciprocal axes of the conventional cell."]}, "run_times": {"relaxation_and_ground_state": ["The learned potential PET-MAD, first guess at the structure, which DFT may not use (10 atoms): 12 s on 4 vCPUs (AMD EPYC).", "r²SCAN single point, 3 runs (10 atoms): from 12 s (30 k-points) to 44 s (48 k-points, spin-polarised) on 4 vCPUs (Intel Xeon), summing to 91 s.", "r²SCAN relaxation (10 atoms, 48 k-points, 5 steps): 46 s on 4 vCPUs (Intel Xeon).", "r²SCAN single point with band energies (10 atoms, 48 k-points, bands at 90 k-points): 5 s on 16 vCPUs (AMD EPYC).", "r²SCAN single point with band energies (10 atoms, 48 k-points, bands at 12 k-points): 12 s on 4 vCPUs (Intel Xeon).", "r²SCAN+SOC single point with band energies, 2 runs (10 atoms, 30 k-points): 30 s (bands at 11 k-points) and 98 s (with a search for the band edges over many further k-points) on 16 vCPUs.", "Together these used 46 vCPU-minutes."]}}